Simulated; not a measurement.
{"formula": "Ta2O5", "space_group": "Cm", "property": "spontaneous polarisation and its reversal", "method": {"name": "r²SCAN, by the Berry phase along a path from a relaxed non-polar structure, at 0 K", "program": "The DFT code, with our own scripts for that structure, the path, the branch and the barrier", "known_error": "In our tests on 22 ferroelectric phases, the polarisation at 0 K was typically 28% from the one measured at finite temperature and usually too high, by half or more in all five with barriers under 5 meV per atom. At worst it was 6.6 times the measured one in SrBi₂Ta₂O₉ and 3.5 times in Sn₂P₂S₆, or 1.9 and 2.3 times other published values, which we took up only after seeing those misses. No measurement tests the barrier or the field."}, "notes": ["The polarisation is the change from the reference, a non-polar structure halfway to the reversed crystal, on the one branch that the Berry phase follows over 6 points of a path from there to the crystal, which are interpolated and not relaxed. It is the charge that this route carries, and one that moves other atoms, or turns whole molecules, can give another size or the opposite sign.", "The components add as vectors along the cell's oblique axes, and so aren't projections.", "The reference was relaxed with its symmetry held, and is given with its own axes, origin and order of sites.", "The reference is the top of the path. Another route could be easier.", "The ideal field comes from the path's steepest slope of the energy against the polarisation, with the whole crystal turning over at once. Real crystals switch at far lower fields, by moving the walls between domains, if they don't break down first.", "Of six far references that were found, DFT was given only the one that a learned potential, PET-OMat, chose after relaxing each itself. No value here is the potential's.", "References were sought only in the crystal's primitive cell. An antipolar order that needs a larger cell wasn't tried, and could lie far lower, even below the crystal.", "The values leave out spin–orbit coupling.", "The remaining notes are on the crystal's structure and ground state.", "In a wide-gap oxide of Ti, V, Nb, Ta, Mo or W, the gap in r²SCAN is typically 0 to 15% below the measured edge of absorption, by our tests."], "caution": "Some of these results are doubtful; see the notes after them.", "values": {"spontaneous_polarisation_μC_per_cm2": 36.2, "switching_barrier_upper_bound_meV_per_atom": 43.7, "polar_well_depth_upper_bound_meV_per_atom": 43.7, "ideal_switching_field_upper_bound_MV_per_cm": 38.0, "its_components_along_the_axes_μC_per_cm2": {"a": -37.0, "c": -37.5}, "quanta_between_branches_μC_per_cm2": {"a": 75.5, "c": 42.7}, "shifts_along_the_polarisation_Å": {"Ta1": 0.04, "Ta2": 0.04, "Ta3": 0.54, "Ta4": 0.29, "Ta5": 0.1, "O1": -0.22, "O2": -0.58, "O3": 0.28, "O4": 0.21, "O5": 0.31, "O6": -0.2, "O7": 0.0, "O8": 0.14, "O9": -0.16, "O10": 0.14, "O11": -0.02}, "reference_band_gap_eV": 2.9, "reference_energy_above_the_crystal_meV_per_atom": 43.7, "reference_structure": {"space_group": "C2/m", "cell": {"a": 12.565, "b": 6.874, "c": 7.308, "beta": 122.81}, "sites": [["Ta", "4g", 0, 0.2651, 0], ["Ta", "4i", 0.2399, 0, 0.4789], ["Ta", "4i", 0.2826, 0, 0.0401], ["O", "2a", 0, 0, 0], ["O", "4i", 0.2431, 0, 0.7383], ["O", "4i", 0.3324, 0, 0.3395], ["O", "4i", 0.4718, 0, 0.1371], ["O", "8j", 0.1352, 0.2169, 0.3309], ["O", "8j", 0.1499, 0.2092, 0.9663]]}}, "structure": {"cell": {"a": 12.646, "b": 6.989, "c": 7.149, "beta": 121.84}, "sites": [["Ta", "2a", 0, 0, 0], ["Ta", "2a", 0.0483, 0, 0.5536], ["Ta", "2a", 0.4796, 0, 0.4523], ["Ta", "2a", 0.5438, 0, 0.0457], ["Ta", "4b", 0.2739, 0.2641, 0.0405], ["O", "2a", 0.0739, 0, 0.3191], ["O", "2a", 0.3158, 0, 0.161], ["O", "2a", 0.5091, 0, 0.7394], ["O", "2a", 0.5946, 0, 0.3662], ["O", "2a", 0.7285, 0, 0.1449], ["O", "2a", 0.8262, 0, 0.9456], ["O", "2a", 0.9562, 0, 0.7042], ["O", "4b", 0.1249, 0.208, 0.0603], ["O", "4b", 0.165, 0.1948, 0.737], ["O", "4b", 0.4239, 0.2005, 0.9943], ["O", "4b", 0.4255, 0.269, 0.3751]], "relaxed_in": "r²SCAN", "starting_structure": "a calculated one from the Materials Project"}, "ground_state": {"method": "r²SCAN", "program": "dft", "energy_above_hull_meV_per_atom": 56, "magnetic_order": "none"}, "notes_on_the_results": {"notes": ["The shifts of the crystal's sites run from the reference to the crystal, and are measured from the mean of the O atoms. The largest shift in any direction is 0.69 Å, of O.", "The path has a gap at every point that was calculated.", "The search went on to far references, which take a large shear, or a shift of over 1.2 Å for some atom or 0.56 Å as a root mean square. Their paths' values are printed only for comparison, since a real crystal may well not switch by so long a route.", "A far one, in space group P-1, lies 152 meV per atom above the crystal. Its unrelaxed path's barrier is 859 meV per atom, and it carries 31.9 μC/cm².", "The remaining notes are on the crystal's structure and ground state.", "The crystal's relaxation began in space group P1 with 21 atoms in the primitive cell, and ended within 0.03 Å of the higher symmetry of space group Cm.", "The crystal lies 56 meV per atom above another structure of this formula, one built by analogy with a form of Nb₂O₅, in space group C2/c.", "Another structure of this formula, one from the Materials Project in space group C2/m, lies 42 meV per atom below the crystal."]}, "run_times": {"this_property": ["r²SCAN relaxation, 3 runs (21 atoms): from 8 s (36 k-points, 2 steps) to 26 s (48 k-points, 15 steps) on 16 vCPUs (AMD EPYC), summing to 46 s.", "r²SCAN single point, 2 runs (21 atoms): 10 s (144 k-points) and 14 s (150 k-points) on 16 vCPUs (AMD EPYC).", "r²SCAN single point with band energies, 5 runs (21 atoms): from 9 s (48 k-points, bands at 38 k-points) to 14 s (48 k-points, bands at 90 k-points) on 16 vCPUs (AMD EPYC), summing to 52 s.", "r²SCAN single point with Berry-phase polarisation, 6 runs (21 atoms, 4×4×4 k-mesh): 21 to 29 s each on 4 vCPUs (AMD EPYC), summing to 2.5 min.", "r²SCAN single point with Berry-phase polarisation, 11 runs (21 atoms, 150 k-points): 15 to 26 s each on 16 vCPUs (AMD EPYC), summing to 3.9 min.", "The learned potential PET-OMat, screening of polarisation-switching paths (21 atoms, 6 paths): 34 s on 4 vCPUs (Intel Xeon).", "Together these used 1.8 vCPU-hours."]}}